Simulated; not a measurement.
{"formula": "V4Ge2C", "space_group": "Pbam", "property": "relaxed structure and formation energy", "method": {"name": "r²SCAN", "program": "dft", "known_error": "On alloys and other crystals with few anions or none in our tests, it missed measured formation enthalpies by 0.05 eV per atom and volumes by 1.5% on average. Its competing phases and elements may have used any of our builds. Put on one zero, their energies agreed within 0.13 meV per atom in nine of ten, but about one magnetic run in fifty ended in another state."}, "notes": ["A learned potential took the relaxation's first steps, and DFT finished it. No distortion of lower symmetry was looked for, except any that an order of spins or orbitals brings, so the crystal may be unstable against one.", "The hull is built from a list of measured and predicted phases of these elements, in the same method. Most of those were relaxed by a learned potential and then loosely by DFT, which in a few left the potential's cell as it was.", "In our tests the cohesive energies of 22 transition metals missed by 0.4 eV per atom on average, and a compound carries its elements' errors in proportion.", "The states at the Fermi level are averaged over about 0.1 eV.", "A label such as V1 counts that element's sites, in the structure's order.", "The formation energy is relative to bcc V, diamond Ge and graphite.", "Our list of phases has no other structure of this formula, so none was compared."], "structure": {"cell": {"a": 6.539, "b": 9.124, "c": 3.006}, "sites": [["V", "4g", 0.1759, 0.0794, 0], ["V", "4h", 0.1367, 0.8024, 0.5], ["Ge", "4g", 0.0662, 0.3629, 0], ["C", "2b", 0, 0, 0.5]], "relaxed_in": "r²SCAN", "before_relaxation": {"source": "a calculated one from the Alexandria database", "space_group": "Pbam", "cell": {"a": 6.606, "b": 9.192, "c": 3.014}, "sites": [["V", "4g", 0.1767, 0.0778, 0], ["V", "4h", 0.1375, 0.8038, 0.5], ["Ge", "4g", 0.0648, 0.3623, 0], ["C", "2b", 0, 0, 0.5]]}}, "values": {"formation_energy_eV_per_atom": -0.469, "energy_above_hull_meV_per_atom": 47, "cohesive_energy_eV_per_atom": 5.33, "band_gap_eV": 0.0, "states_at_fermi_level_per_eV_per_atom": 0.59, "unenhanced_sommerfeld_coefficient_mJ_per_K2_per_mol_of_atoms": 1.38, "density_g_per_cm3": 6.69, "volume_Å3_per_atom": 12.81, "magnetic_order": "none", "dimensions_of_bonding": 3, "is_polar": false, "nearest_neighbours_Å": {"V–C": 2.01, "V–Ge": 2.51}, "neighbours": {"V1": "2 C at 2.03 Å (96° apart), 3 Ge (1 at 2.60, 1 at 2.61 and 1 at 2.69 Å) and 9 V at 2.72 to 3.01 Å", "V2": "1 C at 2.01 Å, 4 Ge (2 at 2.51 and 2 at 2.52 Å) and 8 V at 2.76 to 3.01 Å", "Ge": "7 V at 2.51 to 2.69 Å and 3 Ge (1 at 2.65 and 2 at 3.01 Å)", "C": "6 V (2 at 2.01 and 4 at 2.03 Å) [CV₆ octahedron, angles 84 to 96°]"}, "lowest_mixture_of_other_formulas": [{"formula": "V10Ge6C", "space_group": "P-31m", "share_of_atoms": 0.729, "formation_energy_eV_per_atom": -0.481, "structure_is_by_analogy": true}, {"formula": "V6C5", "space_group": "P3_112", "share_of_atoms": 0.157, "formation_energy_eV_per_atom": -0.662, "structure_is_from": "the Materials Project"}, {"formula": "V2GeC", "space_group": "P6_3/mmc", "share_of_atoms": 0.114, "formation_energy_eV_per_atom": -0.536, "structure_is_from": "the Materials Project"}], "energy_above_that_mixture_meV_per_atom": 47}, "notes_on_the_results": {"notes": ["The relaxed crystal is itself among the listed phases, one from Alexandria.", "No lower state came from starting with parallel or opposed spins."]}, "run_times": {"relaxation_and_ground_state": ["The learned potential PET-OMat, first guess at the structure, which DFT may not use (14 atoms): 13 s on 4 vCPUs (Intel Xeon).", "r²SCAN single point, 7 runs: from 8 s (14 atoms, 192 k-points, spin-polarised, light settings) to 19 s (28 atoms, 96 k-points, spin-polarised, light settings) on 16 vCPUs, summing to 87 s.", "r²SCAN single point, 10 runs (14 atoms, 192 k-points, light settings): from 16 s to 82 s (spin-polarised) on 4 vCPUs, summing to 6.3 min.", "r²SCAN relaxation (14 atoms, 216 k-points, 5 steps): 24 s on 4 vCPUs (AMD EPYC).", "r²SCAN single point with band energies (14 atoms, 264 k-points, bands at 222 k-points): 28 s on 4 vCPUs (AMD EPYC 9R45).", "Together these used 53 vCPU-minutes."]}}